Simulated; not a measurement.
{"formula": "LiFeV(P2O7)2", "space_group": "P1", "property": "magnetic ground state among collinear orders", "method": {"name": "r²SCAN+U (U = 2.5 eV on Fe and 1 eV on V)", "program": "dft", "known_error": "On oxides and halides with a U in our tests, it told rightly whether a magnet has a net moment or is an antiferromagnet in 158 of 184, missed measured ordered moments by 0.3 μB on average, and gave an order to 10 of 11 that really have none. Its competing phases and elements may have used any of our builds. Put on one zero, their energies agreed within 0.13 meV per atom in nine of ten, but about one magnetic run in fifty ended in another state."}, "notes": ["The moments are spins alone, and a site's is that within a sphere whose radius is about 0.4 of its atom's shortest bond.", "A label such as O1 counts that element's sites, in the structure's order.", "In our tests on oxides, the gap in r²SCAN with a U missed measured ones by 0.5 eV on average, and was about as often too wide as too narrow."], "caution": "Some of these results are doubtful; see the notes after them.", "structure": {"cell": {"a": 4.823, "b": 6.932, "c": 8.025, "alpha": 90.17, "beta": 90.77, "gamma": 107.61}, "sites": [["Li", "1a", -0.0001, -0.0012, 0.0005], ["Fe", "1a", 0.049, 0.0563, 0.3695], ["V", "1a", 0.622, 0.6001, 0.8591], ["P", "1a", 0.0682, 0.4218, 0.083], ["P", "1a", 0.2332, 0.847, 0.6817], ["P", "1a", 0.4392, 0.811, 0.1863], ["P", "1a", 0.6234, 0.2375, 0.5898], ["O", "1a", 0.1138, 0.836, 0.5081], ["O", "1a", 0.229, 0.935, 0.176], ["O", "1a", 0.2521, 0.5789, 0.2168], ["O", "1a", 0.2599, 0.413, 0.9341], ["O", "1a", 0.4239, 0.7068, 0.7039], ["O", "1a", 0.4342, 0.2384, 0.439], ["O", "1a", 0.4384, 0.0704, 0.7213], ["O", "1a", 0.587, 0.8115, 0.0169], ["O", "1a", 0.6572, 0.8662, 0.326], ["O", "1a", 0.701, 0.4322, 0.6928], ["O", "1a", 0.8131, 0.4952, 0.0275], ["O", "1a", 0.8957, 0.1831, 0.5516], ["O", "1a", 0.9686, 0.2189, 0.1669], ["O", "1a", 1.0032, 0.8109, 0.8172]], "relaxed_in": "r²SCAN+U (U = 2.5 eV on Fe and 1 eV on V)", "starting_structure": "a calculated one from the Materials Project"}, "values": {"magnetic_order": "ferromagnetic", "kind_of_order_is_decided_in_this_method": false, "net_moment_μB_per_formula_unit": 6.0, "magnetisation_T": 0.27, "site_moments_μB": {"Fe": 4.07, "V": 0.82, "O1": 0.07, "O2": 0.05, "O6": 0.07, "O9": 0.07, "O12": 0.08, "O13": 0.04}, "list_of_orders": [{"order": "spins opposed in all of the Fe–Fe pairs at 4.82 Å, all of the Fe–V pairs at 5.17 Å and all at 5.53 Å", "energy_meV_per_magnetic_atom": -0.4}, {"order": "spins opposed in all of the Fe–Fe pairs at 4.82 Å, all of the Fe–V pairs at 5.17 Å and half at 5.53 Å", "energy_meV_per_magnetic_atom": -0.1}, {"order": "spins opposed in all of the Fe–Fe pairs at 4.82 Å, none of the Fe–V pairs at 5.17 Å and none at 5.53 Å", "energy_meV_per_magnetic_atom": -0.1}, {"order": "parallel spins", "energy_meV_per_magnetic_atom": 0}, {"order": "Fe opposed to V (spins opposed in none of the Fe–Fe pairs at 4.82 Å, all of the Fe–V pairs at 5.17 Å and all at 5.53 Å)", "energy_meV_per_magnetic_atom": 2.1}]}, "ground_state": {"method": "r²SCAN+U", "program": "dft", "energy_above_hull_meV_per_atom": 8}, "notes_on_the_results": {"notes": ["By their coarse meshes of k-points, the list's energies can be several meV off.", "The magnetic order is undecided, since the lowest states are too close to rank with confidence. One of them has opposed spins and no net moment, and the values are for another.", "No state is clearly lower than this one, of those found from 19 collinear starts. The list's distances and energies, per Fe or V atom, are from rougher runs with fewer k-points, on the structure relaxed from parallel spins. With the full k-points, and relaxed only where that promised a gain, the best other state lies 0.4 meV per Fe or V atom lower. That is so slight that parallel spins are shown by convention. The gap depends on the order: in r²SCAN+U and on the same k-points, another state, with opposed spins and no net moment, has a gap that is 0.18 eV wider. The list leaves out further states, from 0.0 up.", "The electrons with a U may settle in several states, and this is the lowest that a search found in this cell."]}}